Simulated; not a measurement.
{"formula": "Ag5GaCl8", "space_group": "I-4", "property": "refractive index and optical absorption", "method": {"name": "r²SCAN+rVV10 by independent particles, moved to HSE06's gap, without excitons, local fields, phonons or spin–orbit coupling", "program": "dft", "known_error": "In our tests on 54 crystals with direct gaps over 1.2 eV, it missed the refractive index measured below the gap by 3% on average, while Abbe numbers were about a quarter too high, and absorption near the edge was often only half the measured."}, "notes": ["The onsets share the error of HSE06's gap. In our tests on 80 compounds of Cu or Ag, HSE06 missed the measured gap by 0.35 eV on average, and was usually too narrow.", "The remaining notes are on the crystal's structure and ground state.", "r²SCAN+rVV10 puts Cu's and Ag's filled d levels too high, so such a compound's gap is typically 1 to 2 eV too narrow, and can close."], "caution": "The crystal's structure or ground state is in some doubt; see the notes after the results.", "structure": {"cell": {"a": 7.962, "c": 11.911}, "sites": [["Ag", "2a", 0, 0, 0], ["Ag", "8g", 0.195, 0.3356, 0.7262], ["Ga", "2c", 0, 0.5, 0.25], ["Cl", "8g", 0.0157, 0.7358, 0.3451], ["Cl", "8g", 0.0612, 0.2842, 0.913]], "relaxed_in": "r²SCAN+rVV10", "starting_structure": "a calculated one from the Alexandria database"}, "values": {"refractive_index_at_long_wavelengths": 1.83, "electronic_permittivity": 3.34, "refractive_index_at_589_nm": 1.87, "refractive_index_at_589_nm_by_polarisation": {"across c": 1.87, "along c": 1.88}, "birefringence_at_long_wavelengths": 0.001, "birefringence_at_589_nm": 0.008, "abbe_number": 24, "onset_of_direct_absorption_at_1_per_μm_eV": 3.2, "onset_above_band_gap_eV": 0.17, "onset_of_direct_absorption_at_10_per_μm_eV": 4.38, "direct_absorption_at_589_nm_per_μm": 0, "efficiency_of_an_ideal_solar_cell_0.5_μm_thick_by_direct_absorption_percent": 2.8}, "ground_state": {"method": "r²SCAN+rVV10", "program": "dft", "energy_above_hull_meV_per_atom": 100, "magnetic_order": "none"}, "notes_on_the_results": {"notes": ["Every transition is moved up by 1.02 eV, which makes the least direct gap 3.03 eV, as in HSE06. That is also its band gap.", "The transition across r²SCAN+rVV10's least direct gap, at Γ, is weak: its Kane energy 2|p|²/m is 0.37 eV, as a mean over polarisations (0.00 across c and 1.1 along c). No transition at that point up to 3.0 eV higher has a mean Kane energy of 1 eV.", "Some polarisation reaches 1 per μm at 3.05 eV, and at 3.62 eV all of them do, a spread of 0.57 eV. By axis, it is first reached at 3.62 eV across c and 3.05 eV along c.", "Up to 10 eV, the mean ε₂, smoothed by 0.1 eV, has peaks of 0.82 at 4.4 eV, 4.0 at 8.1 eV and 4.1 at 9.5 eV.", "Sunlight (AM1.5G) offers 1.7 mA/cm² above the band gap of 3.03 eV, of which a film 500 nm thick on a mirror, with no reflection at its front, absorbs 1.1. With only the radiative loss of a perfect absorber with that gap, a film's efficiency would be 2.8%.", "The remaining notes are on the crystal's structure and ground state.", "The crystal's relaxation moved far from the starting structure."]}, "run_times": {"this_property": ["HSE06 single point with band energies (14 atoms, 3×3×3 k-mesh, bands at 3 k-points): 34 s on 16 vCPUs (AMD EPYC).", "r²SCAN+rVV10 single point with independent-particle optics (14 atoms, 4×4×4 k-mesh, 150 bands, k·p interpolation between the k-points): 1.9 min on 4 vCPUs (Intel Xeon).", "r²SCAN+rVV10 single point with independent-particle optics (14 atoms, 4×4×4 k-mesh, 1 k-point for the optics, 26 empty bands): 82 s on 4 vCPUs (Intel Xeon).", "Together these used 22 vCPU-minutes."]}}